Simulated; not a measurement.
{"formula": "RaIn2F8", "space_group": "C2/m", "property": "electric field gradients and quadrupole couplings", "method": {"name": "r²SCAN", "program": "dft", "known_error": "In our tests on 74 crystals, 83 quadrupole couplings of various elements lay typically 10% from the measured ones, and within 25% four times in five, though small ones can be far off."}, "notes": ["The gradients are for atoms at rest. Vzz is the tensor's principal value of largest size. A coupling is the size of eQVzz/h, for the isotope's tabulated quadrupole moment Q (Stone, IAEA, INDC(NDS)-0833, 2021). A site's number counts its element's sites in the structure's order.", "Spin–orbit coupling is left out, which can move the gradients at and beside In. In our tests it moved some heavy elements' by next to nothing, and Bi's in Bi₂Se₃ by over half.", "We haven't compared a gradient at Ra with measurement, so the known error doesn't cover it.", "The remaining notes are on the crystal's structure and ground state.", "Nearly all the compounds of Ra from which the hull is built are copies of like elements' compounds, so a missing competing phase is likelier than usual.", "The gap of a halide in r²SCAN is typically 25 to 35% too narrow, by our tests."], "caution": "Some of these results are doubtful; see the notes after them.", "values": {"sites": {"Ra": {"Vzz_1e21_V_per_m2": 5.33, "asymmetry": 0.21}, "In": {"Vzz_1e21_V_per_m2": 2.36, "asymmetry": 0.58, "Vzz_axis": "at 69° to its shortest bond (to F)", "isotope": "115In", "quadrupole_coupling_size_MHz": 44.0, "highest_NQR_line_MHz": 7.13}, "F1": {"Vzz_1e21_V_per_m2": 11.1, "asymmetry": 0.19}, "F2": {"Vzz_1e21_V_per_m2": 8.14, "asymmetry": 0.99}, "F3": {"Vzz_1e21_V_per_m2": 6.02, "asymmetry": 0.65}}}, "structure": {"cell": {"a": 6.756, "b": 10.429, "c": 4.202, "beta": 97.73}, "sites": [["Ra", "2a", 0, 0, 0], ["In", "4h", 0, 0.3268, 0.5], ["F", "4g", 0, 0.2696, 0], ["F", "4i", 0.4031, 0, 0.234], ["F", "8j", 0.1883, 0.1439, 0.5557]], "relaxed_in": "r²SCAN", "starting_structure": "a guess, made by putting other elements into another crystal's structure, with its cell estimated from like compounds, by learned potentials and a fit to DFT's volumes"}, "ground_state": {"method": "r²SCAN", "program": "dft", "energy_above_hull_meV_per_atom": 2, "magnetic_order": "none"}, "notes_on_the_results": {"notes": ["By Löwdin's projections, In's p orbital along the axis of Vzz holds 0.32 electrons, and the two across it 0.33 each on average. These counts move charge from anions to cations, so they compare only between sites with like neighbours, and to about 0.03 electron. In our tests an imbalance of under 0.2 electron followed the gradient poorly.", "Where the asymmetry is near 1, Vzz's sign and axis say little."]}, "run_times": {"this_property": ["r²SCAN single point with electric field gradients (11 atoms, 288 k-points): 39 s on 4 vCPUs (Intel Xeon).", "r²SCAN single point (11 atoms, 288 k-points): 36 s on 4 vCPUs (Intel Xeon).", "Together these used 5.0 vCPU-minutes."]}}